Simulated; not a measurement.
{"formula": "Sn3F8", "space_group": "P2_1/c", "property": "lattice thermal conductivity", "of": {"temperature_K": 300}, "method": {"name": "the phonons' Boltzmann equation with three-phonon, four-phonon and isotope scattering, and wave-like tunnelling between branches, on forces from r²SCAN+rVV10", "program": "The DFT code, phono3py 4.13 and FourPhonon 1.3, with our own scripts for the force constants", "known_error": "Our test against measurement left out runs that failed such a check."}, "notes": ["An element's sites are numbered in the order in which the structure lists them.", "Wavevectors q are in the reciprocal axes of the conventional cell.", "The values leave out spin–orbit coupling.", "The remaining notes are on the crystal's structure and ground state.", "The gap of a halide in r²SCAN+rVV10 is typically 25 to 35% too narrow, by our tests."], "caution": "Some of these results are doubtful; see the notes after them.", "values": {"conductivity_W_per_m_K": null}, "structure": {"cell": {"a": 5.044, "b": 5.278, "c": 13.371, "beta": 112.07}, "sites": [["Sn", "2a", 0, 0, 0], ["Sn", "4e", 0.3165, 0.0501, 0.3326], ["F", "4e", 0.086, 0.1115, 0.753], ["F", "4e", 0.1114, 0.1813, 0.4458], ["F", "4e", 0.2696, 0.6917, 0.4551], ["F", "4e", 0.3052, 0.0408, 0.1441]], "relaxed_in": "r²SCAN+rVV10", "starting_structure": "a calculated one from the Materials Project"}, "ground_state": {"method": "r²SCAN+rVV10", "program": "dft", "energy_above_hull_meV_per_atom": 0, "magnetic_order": "none"}, "notes_on_the_results": {"notes": ["The conductivity isn't settled, since much of the heat would pass by tunnelling between modes, which this method overestimates in a crystal of weakly bound layers, chains or molecules.", "The solution itself came to 1.04 W/(m K), as a mean over directions. That and the figures below may be far off, and count as no values. The force constants were fitted to the forces in 70 randomly displaced supercells, with Born charges found by perturbation theory with r²SCAN.", "By direction, the solution came to 0.79 W/(m K) along a, 1.09 along b and 1.36 along c, and its principal values are 0.67, 1.09 and 1.36. The lowest lies 3° from the normal to b and c. The lowest isn't settled, since much of it is tunnelling between modes, which this method overestimates across weakly bound layers or chains.", "The heat capacity is 2.41 MJ/(m³ K). In displacements as large as classical thermal motion's, the cubic forces are 20% of the harmonic ones. The strongest bonds set that figure, which says little of a loosely held atom. Over all the modes, most of which carry little heat, the phonons' widths are on average 5.4% of their frequencies. Four-phonon collisions make 14% of the scattering of those that carry the heat.", "Half of the heat is carried by phonons below 41 cm⁻¹, and nine tenths below 373, in a spectrum that reaches 599 and whose widest gap runs from 300 to 358. Half is carried by free paths of over 5.9 nm, in modes that hold 1.2% of the heat capacity. Half is carried by phonons that are faster than 1.6 km/s, and half by those that live longer than 3.3 ps. These medians follow whichever modes still carry the heat, so more scattering can raise them.", "By frequency, in steps of 50 cm⁻¹ from zero, the shares of the heat are 62, 16, 3, 4, 3, 2, 0, 2, 1 and 2%, with 5% above 500. By branch, counted from the lowest at each wavevector, the first 6 carry 20, 18, 16, 5, 9 and 1%, and the other 60 together 30%.", "These are the 8 modes with the largest shares of the heat on this mesh of 297 wavevectors, each with its number of equivalent wavevectors, its frequency, speed and lifetime, and their joint share: branch 3 at q = (0, 1/9, 0), ×2, 24 cm⁻¹, 3.3 km/s, 13 ps, 3.0%; branch 3 at q = (1/11, 1/9, 0), ×4, 29 cm⁻¹, 2.8 km/s, 9.6 ps, 2.9%; branch 3 at q = (1/11, 0, 0), ×2, 17 cm⁻¹, 2.6 km/s, 22 ps, 2.7%; branch 2 at q = (1/11, 0, 0), ×2, 11 cm⁻¹, 1.8 km/s, 40 ps, 2.4%; branch 1 at q = (1/11, 0, 0), ×2, 9 cm⁻¹, 1.4 km/s, 57 ps, 2.2%; branch 5 at q = (0, 1/9, 1/3), ×4, 43 cm⁻¹, 3.3 km/s, 3.6 ps, 1.6%; branch 1 at q = (0, 1/9, 1/3), ×4, 21 cm⁻¹, 1.9 km/s, 11 ps, 1.6%; branch 1 at q = (1/11, 1/9, −1/3), ×4, 18 cm⁻¹, 1.6 km/s, 14 ps, 1.4%. The modes nearest Γ also stand for the longer waves that the mesh misses, so their shares, and those of the lowest frequencies, depend on the mesh.", "It would be 12% higher without four-phonon scattering, the same with one isotope of each element, and the same by relaxation times, which treat every collision as resisting the flow. Tunnelling between modes gives 35% of it, or 0.36 W/(m K), which is left out of the shares of the heat above. Our own correction for the longest sound waves, which phono3py's mesh samples poorly, gives 8% of the conductivity. In grains of 100 nm, whose walls scatter every phonon, it is 0.96 W/(m K), or 92% as much. Of the heat in those grains, tunnelling aside, half is carried below 44 cm⁻¹ and nine tenths below 389, and the lowest three branches carry 49%. Tunnelling isn't calculated again for the mean values without four-phonon scattering, with one isotope of each element and in grains, but is held at 0.36 W/(m K).", "By the fitted force constants, the lowest optical mode at Γ is 43 cm⁻¹, with 70% of its kinetic energy on Sn (38% on Sn1 and 31% on Sn2) and 30% on F (11% on F2); and the lowest mode of the waves that double the cell, at q = (0, 0, 1/2), is 23 cm⁻¹, moving the atoms mostly along a, with 69% of its kinetic energy on Sn (46% on Sn2 and 23% on Sn1) and 31% on F. Under 40 cm⁻¹ the fit can be off by tens of cm⁻¹, and can hide a weak instability.", "At 300 K its phonons are strongly damped. Heat then also shifts their frequencies, which is left out, and can change the value by a third or more.", "A separate calculation of its harmonic spectrum, by frozen waves, found no imaginary mode at its own wavevectors."]}, "run_times": {"this_property": ["Drawing of randomly displaced supercells: 2 s on 4 vCPUs (Intel Xeon).", "r²SCAN+rVV10 single point, 74 runs: from 7 s (66 atoms, 4 k-points) to 35 s (110 atoms, 2×2×2 k-mesh) on 16 vCPUs (AMD EPYC), summing to 16 min.", "r²SCAN DFPT permittivity and Born charges with their ground state (22 atoms, 32 k-points, further k-points of its own for the field's response): 28 s on 16 vCPUs (AMD EPYC).", "phono3py and FourPhonon, phonon Boltzmann transport with three-phonon scattering and randomly sampled four-phonon processes, after a fit of force constants to given forces (22 atoms, 297 three-phonon q-points): 9.1 min on 16 vCPUs (AMD EPYC).", "Together these used 6.9 vCPU-hours."]}}